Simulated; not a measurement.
{"formula": "Ba2V4Te3O18", "space_group": "C2/c", "property": "relaxed structure and ground state", "method": {"name": "LDA", "program": "dft", "in_general": "The crystal is relaxed with density functional theory in a plane-wave PAW code, using LDA, the local density approximation, with spin. DFT starts from a learned potential's guess (PET-MAD or PET-OMat) where that lies near the starting structure, and from the starting structure too where the guess goes far. A few collinear magnetic orders are tried wherever a moment survives, and the relaxation keeps the starting symmetry unless such an order lowers it. All this is at 0 K, for perfectly ordered crystals, without zero-point energy, spin–orbit coupling, a Hubbard U or long-range dispersion forces.", "caveats": ["Its PAW files were made for PBE, and in tests two programs' LDA formation energies typically differed by 0.01 eV per atom, and by 0.02 in oxides."]}, "structure": {"cell": {"a": 19.579, "b": 5.421, "c": 14.468, "beta": 99.06}, "sites": [["Ba", "8f", 0.1632, 0.0565, 0.2903], ["V", "8f", 0.0166, 0.099, 0.1009], ["V", "8f", 0.2251, 0.0086, 0.0845], ["Te", "4e", 0, 0.6072, 0.25], ["Te", "8f", 0.1107, 0.4274, 0.9694], ["O", "8f", 0.025, 0.1911, 0.9824], ["O", "8f", 0.0443, 0.1518, 0.6844], ["O", "8f", 0.0569, 0.2203, 0.3775], ["O", "8f", 0.0779, 0.2909, 0.1512], ["O", "8f", 0.092, 0.3283, 0.8424], ["O", "8f", 0.1689, 0.1362, 0.9859], ["O", "8f", 0.1884, 0.2107, 0.636], ["O", "8f", 0.1948, 0.3898, 0.4376], ["O", "8f", 0.2391, 0.2279, 0.1637]], "relaxed_in": "LDA", "starting_structure": "a measured one from the Crystallography Open Database", "before_relaxation": {"space_group": "C2/c", "cell": {"a": 19.81, "b": 5.619, "c": 14.817, "beta": 98.87}, "sites": [["Ba", "8f", 0.164, 0.0646, 0.2953], ["V", "8f", 0.0176, 0.0934, 0.1012], ["V", "8f", 0.2258, 0.0166, 0.0868], ["Te", "4e", 0, 0.6253, 0.25], ["Te", "8f", 0.1101, 0.3997, 0.9691], ["O", "8f", 0.0253, 0.1855, 0.9816], ["O", "8f", 0.0456, 0.155, 0.6861], ["O", "8f", 0.0528, 0.2106, 0.3734], ["O", "8f", 0.0802, 0.2718, 0.1486], ["O", "8f", 0.0906, 0.3262, 0.8438], ["O", "8f", 0.1667, 0.1241, 0.9864], ["O", "8f", 0.1944, 0.2002, 0.6409], ["O", "8f", 0.1944, 0.4144, 0.4371], ["O", "8f", 0.237, 0.2387, 0.1606]]}}, "values": {"volume_Å3_per_atom": 14.04, "density_g_per_cm3": 5.03, "formation_energy_eV_per_atom": -2.371, "band_gap_eV": 2.7, "least_direct_gap_eV": 2.75, "magnetic_order": "none"}, "measured": ["Measured at an unlisted temperature: a = 19.810 Å, b = 5.619 Å, c = 14.817 Å and β = 98.87° (Liang et al., Journal of Solid State Chemistry, 2017; COD 1560485). The relaxed volume is 6.9% smaller. In the measured cell, the relaxed fractional coordinates put every atom within 0.16 Å of its measured place."], "notes_on_the_results": {"notes": ["Relaxed Ba₂V₄Te₃O₁₈: space group C2/c, 54 atoms in the primitive cell, 14.04 Å³ per atom, 5.03 g/cm³", "Neighbours: Ba has 10 O at 2.62 to 3.19 Å [1 more O at 3.74 Å]. V1 has 5 O (4 at 1.66 to 1.84 and 1 at 2.07 Å) [VO₅ square pyramid]. V2 has 4 O at 1.63 to 1.80 Å [VO₄ tetrahedron, uneven bonds, angles 104 to 117°]. Te1 has 4 O (2 at 1.90 and 2 at 2.10 Å). Te2 has 5 O (4 at 1.89 to 2.14 and 1 at 2.47 Å). O1 has 2 V at 1.82 and 2.07 Å and 1 Te at 2.14 Å. O2, O6 and O8 have 1 V at 1.77 to 1.84 Å, 1 Te at 1.90 to 2.04 Å (V–O–Te 129 to 136°) and 1 Ba at 2.79 to 3.00 Å. O3 has 1 V at 1.66 Å, 1 Te at 2.47 Å and 1 Ba at 2.75 Å. O4 has 1 V at 1.67 Å and 1 Ba at 2.72 Å. O5 has 2 Te at 1.89 and 2.10 Å (126° apart) and 1 Ba at 2.68 Å. O7 has 1 V at 1.63 Å and 2 Ba at 2.77 and 3.19 Å. O9 has 1 V at 1.64 Å and 2 Ba at 2.62 and 2.70 Å. The shortest V–V distance is 3.08 Å and Ba–V 3.40 Å.", "DFT ends in this structure both from the starting structure and from a learned potential's guess.", "Formation energy: −2.371 eV per atom, from bcc Ba (space group Im-3m), bcc V (space group Im-3m), trigonal Te (space group P3_121) and O₂ molecules.", "Magnetism: no moments survive from a start with parallel spins.", "Band gap (LDA): 2.70 eV, indirect, from the zone-boundary point k = (0.5, 0.5, 0) to Γ. The least direct gap is 2.75 eV, at Γ. Here k is in the reciprocal axes of the conventional cell."]}, "run_times": {"this_calculation": ["The learned potential PET-OMat, first guess at the structure, which DFT may not use (54 atoms): 11 s on 4 vCPUs (Intel Xeon).", "LDA single point, 3 runs (54 atoms): from 14 s (15 k-points, spin-polarised) to 44 s (60 k-points) on 16 vCPUs, summing to 72 s.", "LDA relaxation, 2 runs (54 atoms): 16 s (10 k-points, 8 steps) and 64 s (15 k-points, 12 steps) on 16 vCPUs.", "LDA single point with band energies, 2 runs (54 atoms, 15 k-points): 20 s (bands at 30 k-points) and 59 s (bands at 51 k-points) on 16 vCPUs (AMD EPYC).", "Together these used 62 vCPU-minutes."]}}